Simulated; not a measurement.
{"formula": "TiAg", "space_group": "P4/nmm", "property": "relaxed structure and ground state", "method": {"name": "PBE+D3", "program": "dft", "in_general": "The crystal is relaxed with density functional theory in a plane-wave PAW code, using PBE+D3, with spin. That is PBE, a GGA functional, with the D3(BJ) correction for dispersion forces. DFT starts from a learned potential's guess (PET-MAD or PET-OMat) where that lies near the starting structure, and from the starting structure too where the guess goes far. A few collinear magnetic orders are tried wherever a moment survives, and the relaxation keeps the starting symmetry unless such an order lowers it. All this is at 0 K, for perfectly ordered crystals, without zero-point energy, spin–orbit coupling or a Hubbard U."}, "structure": {"origin_choice": 2, "cell": {"a": 2.87, "c": 8.06}, "sites": [["Ti", "2c", 0.25, 0.25, 0.1161], ["Ag", "2c", 0.25, 0.25, 0.6281]], "relaxed_in": "PBE+D3", "starting_structure": "a calculated one from the Materials Project", "before_relaxation": {"space_group": "P4/nmm", "origin_choice": 2, "cell": {"a": 2.904, "c": 8.133}, "sites": [["Ti", "2c", 0.25, 0.25, 0.1165], ["Ag", "2c", 0.25, 0.25, 0.6267]]}}, "values": {"volume_Å3_per_atom": 16.6, "density_g_per_cm3": 7.79, "formation_energy_eV_per_atom": -0.069, "band_gap_eV": 0.0, "magnetic_order": "none"}, "notes_on_the_results": {"notes": ["Relaxed TiAg: space group P4/nmm, 4 atoms in the primitive cell, 16.60 Å³ per atom, 7.79 g/cm³", "Neighbours: Ti has 8 Ti (4 at 2.76 and 4 at 2.87 Å) and 4 Ag at 2.89 Å [cuboctahedron]. Ag has 8 Ag (4 at 2.87 and 4 at 2.90 Å) and 4 Ti at 2.89 Å [cuboctahedron].", "Formation energy: −0.069 eV per atom, from ω-Ti (space group P6/mmm; PBE+D3 puts this form 15 meV per atom lower than hcp Ti) and fcc Ag (space group Fm-3m).", "Magnetism: no moments. No lower state came from starting with parallel spins.", "Band gap (PBE+D3): none, so it is a metal. The density of states at the Fermi level, averaged over about 0.1 eV, is 0.39 per eV per atom."]}, "run_times": {"this_calculation": ["PBE+D3 single point, 4 runs (4 atoms): from 4 s (128 k-points, spin-polarised) to 6 s (432 k-points, spin-polarised, light settings) on 4 vCPUs (AMD EPYC), summing to 20 s.", "PBE+D3 relaxation, 2 runs (4 atoms, 6 steps): 9 s (588 k-points) and 26 s (3,072 k-points) on 4 vCPUs (AMD EPYC).", "PBE+D3 single point with band energies (4 atoms, 726 k-points, bands at 288 k-points): 8 s on 4 vCPUs (AMD EPYC).", "s-dftd3, D3 dispersion energies at several volumes (4 atoms): 1 s on 4 vCPUs (AMD EPYC).", "Together these used 4.3 vCPU-minutes."]}}